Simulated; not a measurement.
{"formula": "Cd", "space_group": "P6_3/mmc", "property": "sound speeds, the Debye temperature, and rough estimates of the thermal conductivity", "method": {"name": "Christoffel's equation for sound, starting from the crystal as relaxed in rev-vdW-DF2", "program": "VASP 6.6.1", "run_in": "rev-vdW-DF2", "by_quantity": ["Debye temperature, longitudinal speed of sound, transverse speed of sound: rev-vdW-DF2, from the elastic constants"], "in_general": "The elastic constants, from strained cells in the ground state's own method, give the speeds and the Debye temperature. Cahill's model gives the conductivity of a glass, and Slack's formula a rough one for the crystal, with no scattering calculated and the anharmonicity guessed from Poisson's ratio. In our test on 51 measured crystals, with r²SCAN's elastic constants, Slack's was typically off by a factor of 2.6, either way. The ground state's own program gives the stresses. Our own scripts fit the elastic constants to them, and apply the published formulas."}, "values": {"longitudinal_sound_speed_of_a_polycrystal_in_km/s": 2.86, "shear_sound_speed_of_a_polycrystal_in_km/s": 1.38, "Debye_mean_of_the_sound_speeds_in_km/s": 1.53, "highest_sound_speed_in_any_direction_in_km/s": 3.3, "lowest_sound_speed_in_any_direction_in_km/s": 1.23, "acoustic_impedance_of_a_polycrystal_in_MRayl": 24.5, "Debye_temperature_from_the_elastic_constants_in_K": 163, "least_lattice_thermal_conductivity_at_300_K_by_Cahill's_model_in_W/(m_K)": 0.39, "lattice_thermal_conductivity_at_300_K_by_Slack's_formula_in_W/(m_K)": null}, "structure": {"cell": {"a": 2.994, "c": 5.627}, "sites": [["Cd", "2c", "1/3", "2/3", 0.25]], "relaxed_in": "rev-vdW-DF2", "starting_structure": "a measured one from the Crystallography Open Database"}, "notes_on_the_results": {"notes": ["Sound, from the elastic constants by VASP's rev-vdW-DF2: in a polycrystal 2.86 km/s lengthwise and 1.38 in shear, from a bulk modulus of 48.1 GPa, a shear modulus of 16.4 GPa and a density of 8.55 g/cm³. Its acoustic impedance is 24.5 MRayl.", "The three waves' speeds in km/s are 3.30, 1.57 and 1.23 along a; 2.36, 1.23 and 1.23 along c. Over all directions they range from 1.23 to 3.30.", "Debye temperature: 163 K, from a mean speed of 1.53 km/s, which is over the single crystal's directions and weights the slowest waves most.", "Cahill's model gives 0.39 W/(m K) at 300 K for the conductivity that its lattice would have as a glass, which is roughly the least that it could have.", "In rev-vdW-DF2 it is a metal, whose electrons carry and scatter heat, so Slack's estimate is left out."]}, "run_times": {"this_calculation": ["The learned potential PET-OMat, finite-difference Hessian to precondition DFT's relaxation, 4 runs (2 atoms): 1 to 9 s each on 4 vCPUs (Intel Xeon), summing to 18 s.", "VASP, rev-vdW-DF2 relaxation in a fixed cell for the elastic constants, 4 runs (2 atoms, 10,935 k-points): from 70 s (1 step) to 7.7 min (3 steps) on 16 vCPUs, summing to 17 min.", "Together these used 4.6 vCPU-hours."]}}